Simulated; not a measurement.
{"formula": "Hf(AsO4)F", "space_group": "C2/m", "property": "band gap", "method": {"name": "HSE06, without phonons or spin–orbit coupling, but for the values that name the coupling", "program": "dft"}, "notes": ["HSE06's band edges were sought on its k-mesh, at points where the ground state's bands lie at or near their edges, and where its own levels pointed to a narrower gap. So a place that symmetry doesn't fix is usually taken from those bands, and is only rough.", "The change that spin–orbit coupling makes to the gap is from HSE06 made self-consistent with it.", "Coordinates of k are in the reciprocal axes of the conventional cell."], "values": {"band_gap_eV": 6.8, "gap_type": "indirect", "valence_top_at": "near k = (0.33, 0.58, −0.13)", "conduction_bottom_at": "Γ", "least_direct_gap_eV": 6.85, "least_direct_gap_at": "Γ", "band_gap_with_spin_orbit_eV": 6.8, "least_direct_gap_with_spin_orbit_eV": 6.85}, "structure": {"cell": {"a": 8.796, "b": 6.658, "c": 6.416, "beta": 107.49}, "sites": [["Hf", "4i", 0.2153, 0, 0.1179], ["As", "4i", 0.3503, 0, 0.7064], ["O", "4i", 0.2308, 0, 0.4533], ["O", "4i", 0.4565, 0, 0.2644], ["O", "8j", 0.1962, 0.3142, 0.1401], ["F", "4i", 0.0239, 0, 0.8335]], "relaxed_in": "r²SCAN", "starting_structure": "a calculated one from the Alexandria database"}, "ground_state": {"method": "r²SCAN", "program": "dft", "energy_above_hull_meV_per_atom": 0, "band_gap_eV": 5.5, "band_gap_with_spin_orbit_eV": 5.49, "magnetic_order": "none"}, "notes_on_the_results": {"on_the_method": {"known_error": "In our tests on 19 crystals other than halides to which it gave over 6 eV, HSE06 missed the measured gap, mostly an edge of absorption, by 0.65 eV on average, and was usually too narrow."}}, "run_times": {"this_property": ["HSE06 single point with band energies, 2 runs (14 atoms): 15 s (3×3×3 k-mesh, bands at 2 k-points) and 19 s (30 k-points, bands at 6 k-points) on 16 vCPUs (AMD EPYC).", "HSE06+SOC single point with band energies (14 atoms, 3×3×3 k-mesh, bands at 2 k-points): 2.1 min on 16 vCPUs (AMD EPYC).", "Together these used 43 vCPU-minutes."]}}